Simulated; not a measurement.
{"formula": "BaLaMgNbO6", "space_group": "F-43m", "property": "Pockels effect", "method": {"name": "r²SCAN perturbation theory for χ⁽²⁾, the Raman tensors, the Born charges and the vibrations at Γ, in a clamped cell at 0 K and at low optical frequency", "program": "The DFT code, with our own scripts for combining those by Veithen, Gonze and Ghosez's formula", "known_error": "In our tests of χ⁽²⁾, from which the electrons' part follows, on 17 crystals with gaps over 1.5 eV in r²SCAN, a main entry was typically 15% from the one measured with infrared light and at worst 3 times it, in NaNO₂, and small entries were far rougher."}, "notes": ["The electrons' response keeps r²SCAN's own gap, which is about 3.5 eV on its k-mesh, though a mesh can miss the band edges. The electrons' part of r doesn't rest on the vibrations, and is given for its own best directions.", "The remaining notes are on the crystal's structure and ground state.", "In a wide-gap oxide of Ti, V, Nb, Ta, Mo or W, the gap in r²SCAN is typically 0 to 15% below the measured edge of absorption, by our tests."], "caution": "Some of these results are doubtful; see the notes after them.", "structure": {"cell": {"a": 8.046}, "sites": [["Ba", "4a", 0, 0, 0], ["La", "4b", 0.5, 0.5, 0.5], ["Mg", "4c", 0.25, 0.25, 0.25], ["Nb", "4d", 0.75, 0.75, 0.75], ["O", "24g", 0.5042, 0.25, 0.25]], "relaxed_in": "r²SCAN", "starting_structure": "a calculated one from the Alexandria database"}, "values": {"largest_r_pm_per_V": null, "largest_n3r_pm_per_V": null, "largest_n3r_over_the_permittivity_along_the_field_pm_per_V": null, "largest_electrons_part_pm_per_V": 1.26, "refractive_index": 2.16}, "ground_state": {"method": "r²SCAN", "program": "dft", "energy_above_hull_meV_per_atom": 61, "magnetic_order": "none"}, "notes_on_the_results": {"notes": ["No r is given. A vibration at Γ is imaginary, at 200i cm⁻¹, so in r²SCAN the crystal would distort, unless zero-point motion or heat holds it. The ions' response is given only at a minimum. That vibration's kinetic energy is 100% O. Moving the atoms along the vibration at 200i cm⁻¹ would lower the space group to I-4, R3 or Cm, or further, depending on how its components are combined."]}, "run_times": {"this_property": ["r²SCAN DFPT Raman tensors and χ⁽²⁾ with their ground state (10 atoms, 3×3×3 k-mesh, 4×4×4 k-mesh for the density and further k-points of its own for the field's response): 20 s on 16 vCPUs (Intel Xeon).", "r²SCAN DFPT Γ-point phonons, permittivity and Born charges with their ground state (10 atoms, 4×4×4 k-mesh, further k-points of its own for the field's response): 17 s on 4 vCPUs (AMD EPYC).", "Together these used 6.5 vCPU-minutes."]}}